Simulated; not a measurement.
{"subject": "A step of wet etching: the Si–Ge bond of Si(OSiH₃)₂(GeH₃)–GeH₃, attacked in water by HF₂⁻, with 3 further water molecules", "context": "The cluster is a free molecule that stands for one site of SiGe under its native oxide, with no lattice to hold it. The etchant is met in buffered and dilute HF. Clusters and etchants are crossed systematically, so this needn't be a workable etch, and one step's rate isn't a film's etch rate.", "cluster_smiles": "[SiH3]O[Si:1]([GeH3])(O[SiH3])[GeH3:2]", "etchant_smiles": "[F-:3].F", "numbered_atoms": "1 is the centre, 2 leaves it, and 3 or an atom like it attacks. Protons on N, O, S and halogens are free to move, so the names are of the starting forms.", "total_charge": -1, "method": {"search": "A learned potential (OrbMol-v2), with a correction for the solvent that we fitted to DFT, searched at random for the complexes, intermediates and saddles, with protons passing directly or by way of the other molecules. It kept only paths on which the named etchant breaks the named bond, though a water may bind the centre too, and which leave the cluster's other bonds whole. So an attack by another of the molecules, on another bond or on a capping group may be faster. Most of that search ran on a quicker network that we taught to copy the potential, which then refined the lowest. All structures are closed shells, so no path by way of radicals, or of the solid's own electrons and holes, was searched.", "structures_and_vibrations": "B3LYP-D4 in PySCF, in a C-PCM continuum of water with SMD's radii (but at least 2 Å for metals), then converged the lowest candidates, followed each saddle downhill to both its ends by relaxations in short steps, and gave the vibrations, by differences of its forces. Its basis is def2-SVP on H to F, and def2-TZVP on heavier atoms without the main groups' f functions, with diffuse functions on N, chalcogens and halogens. Every structure, vibration and energy here is from DFT or beyond. ", "energies": "Final energies are single points by PySCF, in the def2-TZVPD basis with density fitting, in SMD's continuum of water at 25 °C, with SMD18's radii for Br and I and at least 2 Å for each metal. Elements past Kr have def2's scalar-relativistic core potentials, and there is no other relativity, no spin–orbit coupling and no counterpoise correction. The second continuum is C-PCM, with 1.2 times the van der Waals radii (1.32 Å for H, and at least 2.4 Å for metals) and no surface tensions. The values in a vacuum are on the same structures. There most ions with two or more negative charges don't bind their last electrons, which only the basis holds in. CCSD(T) is a composite estimate of its basis limit in a vacuum, with ωB97M-V's solvation energy added: Hartree–Fock in quadruple zeta, MP2's correlation extrapolated from triple and quadruple zeta (both by PySCF), and Psi4's DLPNO-CCSD(T) less its local MP2 in triple zeta, with its normal cut-offs, but for a tight one on pairs and looser ones on triples. The bases are jun-cc-pV(n+d)Z for H, B to F and Al to Cl, cc-pwCVnZ for the d block, and aug-cc-pwCVnZ less its highest diffuse shell for the heavier p block, with core potentials from Cu on. The d block's outer cores and the heavier p block's d shells are correlated, and other cores are frozen. On 14 small reactions of ours, the local approximation was 0.014 eV (0.6% of their mean size) from canonical CCSD(T) on average, and at most 0.04 eV (3%), and bound every complex a little too weakly.", "charges_and_bond_orders": "Charges, Wiberg's bond orders (both in intrinsic atomic orbitals) and frontier levels are ωB97M-V's in SMD. Atoms are numbered by their lines in that point's own structure, and angles are in degrees.", "free_energies": "A free energy adds to each method's energy the zero-point and thermal terms of a rigid rotor and harmonic oscillator, with Grimme's free-rotor entropy for soft modes, at 1 mol/L. Each state is the lowest arrangement that was found for it, with no symmetry number or entropy of conformers, so values are for one bond. Changes of conformer and of hydrogen bonds, the moves of protons away from an intermediate's centre or within the reactants' and products' complexes, and a metal's uptake of water are all taken to be fast.", "barriers_and_rates": "The barrier is the largest rise in free energy along the path, from the separate reactants, their complex, or any intermediate that is reached before that rise's top. B3LYP-D4, with estimated thermal terms, judges which minima off the path are so reached. But where such a minimum seemed deep enough to raise the barrier, and its way in lay within about 30 kJ/mol of that top, ωB97M-V at 25 °C settles it for all methods. Every method's barrier is along the path that is lowest by ωB97M-V, which needn't be its own lowest. Rates are Eyring's, with no tunnelling or recrossing. The continuum is that of pure water at 25 °C at every temperature, which is a rough stand-in for a hot or concentrated bath, and its own entropy is counted in the energy. Bringing molecules together costs a gas's entropy here, so a barrier from the separate reactants probably grows too fast with temperature, by roughly 15 kJ/mol in 100 K, and these rates give no reliable activation energy."}, "known_errors": "These calculations missed their check against measurements, in every method. On 31 measured rates of molecules in water, ωB97M-V's barriers are 13 kJ/mol (17%) off on average, which is over a hundredfold in rate. It orders 49 of 53 clearly different pairs of molecules' rates rightly, but its differences are about as far off as the measured ones are large. Against 19 etch rates of Si, Ge and their compounds, each taken as one site's barrier, it's 27 kJ/mol (30%) off, and orders only 16 of 21 clear pairs rightly, so it doesn't predict selectivities. Its 22 activation energies are 30 kJ/mol (51%) too low on average. No molecule tested an oxidation, fluoride's attack on Si, or any bond of Si or Ge but Si–O, and nothing tested HfO₂, ZrO₂, a low-k film or any III–V compound but AlN. For bonds of Ge, ωB97M-V rightly makes SiGe slower than Si in TMAH, but with a barrier 40 kJ/mol (46%) too high. That of Ge in H₂O₂ is 57 (83%) too high, which wrongly makes it slower than Si there, though it really etches far faster. In our own tests, three new searches in place of the one, with an earlier and less thorough way of following them up, moved 102 barriers by 4 kJ/mol (6%) on average, 13 of them by over 10, and by at most 26. Converging and vibrating the structures again in a triple-zeta basis on every atom moved 21 smaller cases' barriers by 1.2 kJ/mol (1.4%) on average, and by at most 4. The forces leave out the grid's response. Adding it, on a finer grid, moved 34 structures' free energies by 0.3 kJ/mol on average (0.4% of a typical barrier), and by at most 3.", "separate_reactants": {"about": "The zero of every level is the cluster alone at 1 mol/L, and the etchant together with its waters at 1 mol/L, each in the continuum. The etchant's waters are arranged as in a further search, for forms with fewer hydrogen bonds, whose softer vibrations lower the free energy. ", "cluster": {"centre": "Si3", "centre's_charge": 1.13, "centre's_neighbours": [{"atoms": "Si3–Ge5", "group": "GeH₃, which leaves", "length_ang": 2.393, "bond_order": 0.92, "charge": 0.18}, {"atoms": "Si3–O2", "group": "O(Si)", "length_ang": 1.647, "bond_order": 0.73, "charge": -1.0, "hydrogen_bonds_accepted": 0, "angle_from_the_leaving_atom": 110}, {"atoms": "Si3–Ge4", "group": "GeH₃", "length_ang": 2.393, "bond_order": 0.92, "charge": 0.18, "angle_from_the_leaving_atom": 115}, {"atoms": "Si3–O6", "group": "O(Si)", "length_ang": 1.648, "bond_order": 0.73, "charge": -1.0, "hydrogen_bonds_accepted": 0, "angle_from_the_leaving_atom": 107}], "highest_filled_eV": -8.925, "lowest_empty_eV": 0.889}, "etchant_with_its_waters": {"molecules": "HF₂⁻ + 3 H₂O", "highest_filled_eV": -11.33, "imaginary_modes_counted_as_real_per_cm": ["52i"]}}, "mechanism": "associative: the centre takes a new group, and the bond breaks afterwards", "lowest_path_found": [{"point": "the reactants' complex", "molecules": "Ge₂Si₃H₁₂O₂ + HF₂⁻ + 3 H₂O", "free_energy_at_25_C_kJ_per_mol": {"ωB97M-V": 41.1, "PBE0-D3(BJ)": 39.0, "r²SCAN-D4": 36.4, "LC-ωPBE-D3(BJ)": 42.1, "ωB97M-V in C-PCM": 46.5}, "energy_without_thermal_terms_by_ωB97M-V_kJ_per_mol": -31.8, "centre": "Si3", "centre's_charge": 1.11, "centre's_neighbours": [{"atoms": "Si3–Ge7", "group": "GeH₃, which leaves", "length_ang": 2.392, "bond_order": 0.92, "charge": 0.18}, {"atoms": "Si3–O2", "group": "O(Si)", "length_ang": 1.661, "bond_order": 0.71, "charge": -0.99, "hydrogen_bonds_accepted": 1, "angle_from_the_leaving_atom": 110}, {"atoms": "Si3–Ge4", "group": "GeH₃", "length_ang": 2.395, "bond_order": 0.92, "charge": 0.18, "angle_from_the_leaving_atom": 114}, {"atoms": "Si3–O5", "group": "O(Si)", "length_ang": 1.646, "bond_order": 0.74, "charge": -1.0, "hydrogen_bonds_accepted": 0, "angle_from_the_leaving_atom": 107}]}, {"point": "saddle 1", "what": "Between the two ends of its descents, Si3–F8 forms.", "unstable_mode_per_cm": "66i", "that_mode_mostly_changes": ["Si3–F8"], "free_energy_at_25_C_kJ_per_mol": {"ωB97M-V": 53.7, "PBE0-D3(BJ)": 58.4, "r²SCAN-D4": 49.3, "LC-ωPBE-D3(BJ)": 61.4, "ωB97M-V in C-PCM": 56.6}, "energy_without_thermal_terms_by_ωB97M-V_kJ_per_mol": -24.6, "centre": "Si3", "centre's_charge": 1.14, "centre's_neighbours": [{"atoms": "Si3–Ge7", "group": "GeH₃, which leaves", "length_ang": 2.389, "bond_order": 0.91, "charge": 0.18}, {"atoms": "Si3–O2", "group": "O(Si)", "length_ang": 1.702, "bond_order": 0.61, "charge": -1.02, "hydrogen_bonds_accepted": 0, "angle_from_the_leaving_atom": 101}, {"atoms": "Si3–Ge4", "group": "GeH₃", "length_ang": 2.39, "bond_order": 0.91, "charge": 0.18, "angle_from_the_leaving_atom": 120}, {"atoms": "Si3–O5", "group": "O(Si)", "length_ang": 1.663, "bond_order": 0.71, "charge": -1.0, "hydrogen_bonds_accepted": 0, "angle_from_the_leaving_atom": 115}, {"atoms": "Si3–F8", "group": "F", "length_ang": 2.274, "bond_order": 0.18, "charge": -0.65, "hydrogen_bonds_accepted": 2, "angle_from_the_leaving_atom": 79}]}, {"point": "intermediate 1", "what": "an adduct", "molecules": "Ge₂Si₃H₁₂O₂F⁻ + HF + 3 H₂O", "free_energy_at_25_C_kJ_per_mol": {"ωB97M-V": 39.8, "PBE0-D3(BJ)": 48.9, "r²SCAN-D4": 37.8, "LC-ωPBE-D3(BJ)": 49.3, "ωB97M-V in C-PCM": 32.5}, "energy_without_thermal_terms_by_ωB97M-V_kJ_per_mol": -44.4, "centre": "Si3", "centre's_charge": 1.19, "centre's_neighbours": [{"atoms": "Si3–Ge7", "group": "GeH₃, which leaves", "length_ang": 2.406, "bond_order": 0.89, "charge": 0.14}, {"atoms": "Si3–O2", "group": "O(Si)", "length_ang": 1.681, "bond_order": 0.68, "charge": -1.0, "hydrogen_bonds_accepted": 0, "angle_from_the_leaving_atom": 113}, {"atoms": "Si3–Ge4", "group": "GeH₃", "length_ang": 2.407, "bond_order": 0.89, "charge": 0.14, "angle_from_the_leaving_atom": 133}, {"atoms": "Si3–O5", "group": "O(Si)", "length_ang": 1.785, "bond_order": 0.51, "charge": -1.02, "hydrogen_bonds_accepted": 1, "angle_from_the_leaving_atom": 90}, {"atoms": "Si3–F8", "group": "F", "length_ang": 1.841, "bond_order": 0.37, "charge": -0.64, "hydrogen_bonds_accepted": 1, "angle_from_the_leaving_atom": 89}]}, {"point": "saddle 2", "what": "Between the two ends of its descents, Si3–Ge7 breaks.", "unstable_mode_per_cm": "37i", "that_mode_mostly_changes": ["Si3–Ge7"], "free_energy_at_25_C_kJ_per_mol": {"ωB97M-V": 51.9, "PBE0-D3(BJ)": 56.9, "r²SCAN-D4": 48.6, "LC-ωPBE-D3(BJ)": 72.3, "ωB97M-V in C-PCM": 43.7}, "energy_without_thermal_terms_by_ωB97M-V_kJ_per_mol": -25.8, "centre": "Si3", "centre's_charge": 1.45, "centre's_neighbours": [{"atoms": "Si3–Ge7", "group": "GeH₃, which leaves", "length_ang": 2.925, "bond_order": 0.36, "charge": -0.24}, {"atoms": "Si3–O2", "group": "O(Si)", "length_ang": 1.656, "bond_order": 0.7, "charge": -0.99, "hydrogen_bonds_accepted": 1, "angle_from_the_leaving_atom": 90}, {"atoms": "Si3–Ge4", "group": "GeH₃", "length_ang": 2.377, "bond_order": 0.9, "charge": 0.17, "angle_from_the_leaving_atom": 83}, {"atoms": "Si3–O5", "group": "O(Si)", "length_ang": 1.665, "bond_order": 0.67, "charge": -0.99, "hydrogen_bonds_accepted": 1, "angle_from_the_leaving_atom": 80}, {"atoms": "Si3–F8", "group": "F", "length_ang": 1.682, "bond_order": 0.52, "charge": -0.62, "hydrogen_bonds_accepted": 0, "angle_from_the_leaving_atom": 174}]}, {"point": "intermediate 2", "what": "an intermediate with the bond broken and a new group on the centre", "molecules": "GeSi₃H₉O₂F + GeH₃⁻ + HF + 3 H₂O", "free_energy_at_25_C_kJ_per_mol": {"ωB97M-V": 28.7, "PBE0-D3(BJ)": 38.9, "r²SCAN-D4": 26.9, "LC-ωPBE-D3(BJ)": 54.6, "ωB97M-V in C-PCM": 26.9}, "energy_without_thermal_terms_by_ωB97M-V_kJ_per_mol": -46.4, "centre": "Si3", "centre's_charge": 1.59, "centre's_neighbours": [{"atoms": "Si3–Ge7", "group": "GeH₃, which leaves", "length_ang": 4.129, "bond_order": 0, "charge": -0.38}, {"atoms": "Si3–O2", "group": "O(Si)", "length_ang": 1.633, "bond_order": 0.73, "charge": -1.0, "hydrogen_bonds_accepted": 1, "angle_from_the_leaving_atom": 67}, {"atoms": "Si3–Ge4", "group": "GeH₃", "length_ang": 2.382, "bond_order": 0.9, "charge": 0.16, "angle_from_the_leaving_atom": 83}, {"atoms": "Si3–O5", "group": "O(Si)", "length_ang": 1.619, "bond_order": 0.76, "charge": -1.0, "hydrogen_bonds_accepted": 0, "angle_from_the_leaving_atom": 74}, {"atoms": "Si3–F8", "group": "F", "length_ang": 1.626, "bond_order": 0.61, "charge": -0.59, "hydrogen_bonds_accepted": 0, "angle_from_the_leaving_atom": 169}]}, {"point": "saddle 3", "what": "Between the two ends of its descents, H28 moves from O10 to Ge7.", "unstable_mode_per_cm": "905i", "that_mode_mostly_changes": ["O10–H28", "Ge7–H28"], "free_energy_at_25_C_kJ_per_mol": {"ωB97M-V": 58.8, "PBE0-D3(BJ)": 61.8, "r²SCAN-D4": 44.7, "LC-ωPBE-D3(BJ)": 74.5, "ωB97M-V in C-PCM": 57.2}, "energy_without_thermal_terms_by_ωB97M-V_kJ_per_mol": -13.4, "centre": "Si3", "centre's_charge": 1.6, "centre's_neighbours": [{"atoms": "Si3–Ge7", "group": "GeH₃, which leaves", "length_ang": 4.173, "bond_order": 0, "charge": -0.17}, {"atoms": "Si3–O2", "group": "O(Si)", "length_ang": 1.619, "bond_order": 0.76, "charge": -1.01, "hydrogen_bonds_accepted": 0, "angle_from_the_leaving_atom": 86}, {"atoms": "Si3–Ge4", "group": "GeH₃", "length_ang": 2.378, "bond_order": 0.91, "charge": 0.17, "angle_from_the_leaving_atom": 70}, {"atoms": "Si3–O5", "group": "O(Si)", "length_ang": 1.632, "bond_order": 0.74, "charge": -1.0, "hydrogen_bonds_accepted": 1, "angle_from_the_leaving_atom": 67}, {"atoms": "Si3–F9", "group": "F", "length_ang": 1.624, "bond_order": 0.61, "charge": -0.59, "hydrogen_bonds_accepted": 0, "angle_from_the_leaving_atom": 169}], "other_changing_bonds": [{"atoms": "Ge7–H28", "length_ang": 1.914, "bond_order": 0.49}, {"atoms": "O10–H28", "length_ang": 1.198, "bond_order": 0.43}]}, {"point": "the products' complex", "molecules": "GeSi₃H₉O₂F₂⁻ + GeH₄ + 3 H₂O", "free_energy_at_25_C_kJ_per_mol": {"ωB97M-V": -96.2, "PBE0-D3(BJ)": -64.4, "r²SCAN-D4": -90.0, "LC-ωPBE-D3(BJ)": -75.8, "ωB97M-V in C-PCM": -94.9}, "energy_without_thermal_terms_by_ωB97M-V_kJ_per_mol": -175.4, "centre": "Si3", "centre's_charge": 1.61, "centre's_neighbours": [{"atoms": "Si3–Ge7", "group": "GeH₄, which leaves", "length_ang": 4.76, "bond_order": 0, "charge": 0.39}, {"atoms": "Si3–O2", "group": "O(Si)", "length_ang": 1.682, "bond_order": 0.67, "charge": -0.99, "hydrogen_bonds_accepted": 1}, {"atoms": "Si3–Ge4", "group": "GeH₃", "length_ang": 2.392, "bond_order": 0.86, "charge": 0.12}, {"atoms": "Si3–O5", "group": "O(Si)", "length_ang": 1.683, "bond_order": 0.66, "charge": -0.99, "hydrogen_bonds_accepted": 1}, {"atoms": "Si3–F8", "group": "F", "length_ang": 1.709, "bond_order": 0.49, "charge": -0.65, "hydrogen_bonds_accepted": 0}, {"atoms": "Si3–F9", "group": "F", "length_ang": 1.773, "bond_order": 0.42, "charge": -0.64, "hydrogen_bonds_accepted": 0}]}], "barrier": {"at_25_C_kJ_per_mol": {"ωB97M-V": 58.8, "PBE0-D3(BJ)": 61.8, "r²SCAN-D4": 49.3, "LC-ωPBE-D3(BJ)": 74.5, "ωB97M-V in C-PCM": 57.2}, "range_over_the_methods_kJ_per_mol": 25.2, "that_range_as_percent_of_ωB97M-V's_barrier": 43, "by_ωB97M-V_it_runs": "from the separate reactants to saddle 3", "its_parts_by_ωB97M-V_kJ_per_mol": {"energy_in_a_vacuum": -58.2, "the_continuum": 44.8, "zero_point_energy": 2.8, "thermal_enthalpy": -8.1, "minus_T_times_entropy": 77.5}, "the_same_rise_by_the_structures'_B3LYP-D4_kJ_per_mol": 73.2}, "rates": [{"celsius": 25, "barrier_by_ωB97M-V_kJ_per_mol": 58.8, "log10_of_the_rate_per_second_with_1_mol_per_L_of_etchant": {"ωB97M-V": 2.5, "PBE0-D3(BJ)": 2.0, "r²SCAN-D4": 4.2, "LC-ωPBE-D3(BJ)": -0.3, "ωB97M-V in C-PCM": 2.8}, "log10_of_the_dilute_rate_constant_from_the_separate_reactants_by_ωB97M-V_L_per_mol_s": 2.5}, {"celsius": 80, "barrier_by_ωB97M-V_kJ_per_mol": 72.1, "log10_of_the_rate_per_second_with_1_mol_per_L_of_etchant": {"ωB97M-V": 2.2, "PBE0-D3(BJ)": 1.8, "r²SCAN-D4": 3.7, "LC-ωPBE-D3(BJ)": -0.1, "ωB97M-V in C-PCM": 2.4}}], "net_reaction": {"about": "That bond's reaction with the neutral reagent, between separate molecules in the continuum with no explicit water, each at 1 mol/L but for water, which is pure. Against eight measured equilibria, ωB97M-V's net reactions are 28 kJ/mol (109%) too favourable for the four in which HF replaces a borate's OH, and 6 (47%) off on average for the rest. Against the NBS tables (Wagman et al., J. Phys. Chem. Ref. Data 11, Suppl. 2, 1982), ωB97M-V in SMD hydrates a lone HF 14 kJ/mol (43%) too weakly, and a water 4 kJ/mol (16%) too strongly, which by itself makes the side with HF too high.", "smiles": "F + [SiH3]O[Si]([GeH3])([GeH3])O[SiH3] >> F[Si]([GeH3])(O[SiH3])O[SiH3] + [GeH4]", "free_energy_at_25_C_kJ_per_mol": {"ωB97M-V": -145.7, "PBE0-D3(BJ)": -126.3, "r²SCAN-D4": -143.9, "LC-ωPBE-D3(BJ)": -134.3, "CCSD(T)": -140.7, "ωB97M-V in C-PCM": -146.0}, "energy_without_thermal_terms_by_ωB97M-V_kJ_per_mol": -137.6}, "other_saddles_or_held_points": {"about": "These are the structures' own B3LYP-D4 energies, with no thermal terms, above the reactants' complex. None is on the paths above.", "list": [{"between": ["the products' complex", "an intermediate with the bond broken and a new group on the centre"], "is_a_saddle": true, "energy_kJ_per_mol": 17.7, "changing_bonds_ang": ["Ge–H 2.28", "O–H 1.18", "O–H 1.24"]}, {"between": ["intermediate 2", "an intermediate with the bond broken and a new group on the centre"], "is_a_saddle": true, "energy_kJ_per_mol": 29.4, "changing_bonds_ang": ["Si–F 2.28", "F–H 1.35", "O–H 1.06"]}]}, "starts_in_the_search": 9228, "series": ["Si–GeH₃, with GeH₃ or OSiH₃ on the centre, in which what changes is the number of OSiH₃ groups on the centre", "Si(OSiH₃)₂(GeH₃)–GeH₃ with each etchant"], "structures_ang": {"the separate cluster": ["Si -0.542 -0.735 2.701", "O -0.265 -0.852 1.081", "Si 0.354 -0.154 -0.276", "Ge 0.014 -1.708 -2.064", "Ge 2.636 0.463 0.093", "O -0.474 1.237 -0.580", "Si -1.957 1.909 -0.843", "H -0.827 -2.094 3.216", "H 0.654 -0.180 3.380", "H -1.705 0.151 2.946", "H -1.479 -2.077 -2.194", "H 0.810 -3.005 -1.810", "H 0.483 -1.113 -3.408", "H 2.746 1.487 1.244", "H 3.237 1.099 -1.177", "H 3.487 -0.770 0.461", "H -2.732 1.923 0.420", "H -1.749 3.294 -1.323", "H -2.692 1.125 -1.865"], "the reactants' complex": ["Si 1.117 0.029 2.091", "O 0.084 -0.232 0.815", "Si -1.405 0.325 0.334", "Ge -2.332 -1.267 -1.197", "O -2.348 0.434 1.678", "Si -3.273 -0.351 2.795", "Ge -1.220 2.541 -0.549", "F 3.884 -2.033 -0.711", "F 4.573 0.130 -0.455", "O 2.467 1.777 -1.019", "O 1.265 -2.002 -1.167", "O 1.069 0.150 -2.858", "H 1.293 1.484 2.308", "H 2.406 -0.607 1.748", "H 0.552 -0.589 3.313", "H -2.099 -2.714 -0.715", "H -1.710 -1.108 -2.597", "H -3.853 -1.033 -1.317", "H -2.438 -0.696 3.970", "H -4.370 0.554 3.207", "H -3.833 -1.589 2.199", "H -0.613 2.536 -1.965", "H -0.349 3.433 0.359", "H -2.628 3.170 -0.636", "H 4.242 -0.937 -0.577", "H 1.945 1.257 -1.668", "H 3.229 1.198 -0.802", "H 2.234 -2.042 -0.977", "H 0.879 -1.530 -0.407", "H 0.130 0.387 -2.891", "H 1.101 -0.673 -2.308"], "saddle 1": ["Si 1.965 3.123 -1.715", "O 0.977 2.092 -0.922", "Si 0.680 0.447 -0.603", "Ge 2.728 -0.184 0.453", "O -0.625 0.639 0.409", "Si -1.421 1.968 0.972", "Ge 0.173 -0.365 -2.792", "F 0.264 -1.746 -0.167", "F -3.619 -1.482 1.085", "O -2.026 -1.328 3.397", "O -2.143 -2.414 -0.561", "O 0.332 -2.391 2.372", "H 1.162 4.001 -2.603", "H 2.955 2.384 -2.542", "H 2.698 3.972 -0.742", "H 3.336 -1.481 -0.124", "H 2.555 -0.400 1.975", "H 3.799 0.927 0.287", "H -0.524 2.828 1.783", "H -2.528 1.485 1.827", "H -1.987 2.771 -0.140", "H 0.424 0.724 -3.868", "H 1.029 -1.588 -3.187", "H -1.310 -0.784 -2.930", "H -2.983 -1.865 0.366", "H -1.178 -1.695 3.053", "H -2.622 -1.347 2.624", "H -2.364 -2.082 -1.445", "H -1.180 -2.139 -0.407", "H 1.101 -1.927 2.737", "H 0.331 -2.145 1.409"], "intermediate 1": ["Si 0.768 0.212 3.796", "O 0.470 -0.556 2.376", "Si 0.089 -0.064 0.814", "Ge 2.022 0.538 -0.488", "O 0.124 -1.730 0.174", "Si 0.347 -3.172 0.917", "Ge -2.279 0.058 0.405", "F 0.048 1.691 1.371", "F 1.449 1.842 -4.261", "O -0.781 2.988 -0.887", "O -0.406 -1.469 -2.495", "O -0.522 1.229 -2.994", "H 1.915 1.148 3.687", "H -0.421 0.954 4.283", "H 1.107 -0.837 4.789", "H 2.269 -0.328 -1.746", "H 2.109 2.016 -0.939", "H 3.269 0.312 0.415", "H 0.209 -4.233 -0.115", "H -0.663 -3.426 1.978", "H 1.699 -3.292 1.523", "H -2.963 -1.170 1.068", "H -2.683 -0.008 -1.086", "H -2.989 1.310 0.984", "H -0.219 -1.641 -1.539", "H -1.722 3.182 -0.756", "H -0.478 2.634 -0.022", "H -0.494 0.275 -2.725", "H -1.296 -1.823 -2.640", "H -0.615 1.778 -2.175", "H 0.635 1.582 -3.713"], "saddle 2": ["Si -1.041 0.461 -2.148", "O -0.336 1.040 -0.760", "Si -0.616 0.910 0.866", "Ge -2.697 1.560 1.813", "O 0.434 -0.143 1.614", "Si 0.906 -0.443 3.173", "Ge -2.013 -1.625 0.441", "F 0.229 2.307 1.270", "F 2.038 -0.851 -4.412", "O 2.824 -0.392 -2.169", "O 1.635 -1.905 -0.253", "O 2.164 2.153 -1.421", "H -2.509 0.645 -2.112", "H -0.706 -0.959 -2.381", "H -0.471 1.284 -3.240", "H -2.698 2.957 2.490", "H -3.753 1.575 0.687", "H -3.144 0.524 2.863", "H 2.205 0.220 3.439", "H 1.052 -1.907 3.332", "H -0.121 0.076 4.107", "H -1.151 -2.807 -0.184", "H -2.191 -2.245 1.893", "H -3.423 -2.044 -0.159", "H 2.635 0.543 -1.903", "H 2.346 -0.654 -3.465", "H 0.864 -2.411 -0.557", "H 2.369 -0.959 -1.492", "H 1.251 -1.278 0.394", "H 2.650 2.447 -0.635", "H 1.269 1.923 -1.092"], "intermediate 2": ["Si -0.799 1.569 -2.486", "O -0.032 1.613 -1.012", "Si -0.173 1.999 0.569", "Ge -2.351 2.681 1.251", "O 0.496 0.825 1.461", "Si 0.344 -0.495 2.443", "Ge -2.150 -1.477 -0.461", "F 0.829 3.265 0.761", "F 2.012 -3.544 -0.048", "O 2.367 -0.036 -1.479", "O 0.868 -2.279 -1.716", "O 3.594 -1.377 0.600", "H -0.185 0.485 -3.279", "H -0.588 2.871 -3.161", "H -2.246 1.332 -2.295", "H -2.320 4.176 1.630", "H -3.353 2.478 0.104", "H -2.792 1.864 2.476", "H 0.228 -1.722 1.629", "H -0.845 -0.339 3.311", "H 1.568 -0.560 3.275", "H -3.594 -1.119 -1.055", "H -2.715 -2.456 0.676", "H -2.096 -0.201 0.506", "H 2.806 -0.354 -0.655", "H 1.706 0.619 -1.194", "H -0.058 -2.044 -1.409", "H 1.372 -1.419 -1.718", "H 1.475 -3.009 -0.783", "H 3.067 -2.201 0.522", "H 3.566 -1.142 1.540"], "saddle 3": ["Si -1.817 -3.633 0.771", "O -1.108 -2.428 1.651", "Si -0.002 -1.268 1.884", "Ge 2.140 -1.799 1.000", "O -0.581 0.179 1.399", "Si -1.918 0.914 0.731", "Ge -0.024 -0.847 -2.267", "F 0.392 4.306 0.482", "F 0.138 -1.137 3.497", "O 1.747 1.599 -1.518", "O 0.300 3.751 -1.977", "O 1.611 2.157 1.044", "H -2.946 -3.078 -0.006", "H -2.318 -4.642 1.733", "H -0.822 -4.252 -0.133", "H 1.977 -2.567 -0.320", "H 2.965 -0.526 0.761", "H 2.877 -2.696 2.013", "H -2.370 1.964 1.671", "H -2.987 -0.090 0.533", "H -1.530 1.521 -0.558", "H -0.901 -1.516 -1.137", "H -1.177 -0.569 -3.316", "H 0.583 -2.159 -2.905", "H -0.611 3.505 -2.196", "H 0.942 1.534 1.374", "H 1.760 1.706 -0.509", "H 1.088 0.634 -1.780", "H 1.195 2.394 -1.816", "H 1.113 3.026 0.889", "H 0.282 4.018 -0.996"], "the products' complex": ["Si 1.756 1.721 -1.419", "O 1.514 0.502 -0.325", "Si 0.845 0.518 1.218", "Ge 2.170 0.835 3.184", "O -0.833 0.411 1.278", "Si -1.997 1.588 1.331", "Ge -2.046 -0.292 -2.476", "F 0.980 -1.183 1.319", "F 0.721 2.284 1.135", "O -1.911 -2.131 0.808", "O 2.002 -2.030 -1.412", "O -0.292 -3.593 -0.965", "H 0.500 2.434 -1.748", "H 2.268 1.067 -2.648", "H 2.770 2.687 -0.936", "H 1.379 1.597 4.277", "H 3.417 1.708 2.891", "H 2.692 -0.463 3.849", "H -3.293 0.876 1.435", "H -2.007 2.416 0.104", "H -1.833 2.455 2.522", "H -2.977 -0.110 -1.265", "H -2.239 0.889 -3.444", "H -0.587 -0.343 -2.009", "H 1.823 -1.164 -0.980", "H -2.706 -1.885 0.311", "H -1.467 -1.272 0.992", "H -0.847 -3.065 -0.349", "H 2.103 -1.818 -2.352", "H -2.404 -1.604 -3.196", "H 0.499 -3.035 -1.130"]}, "run_times": ["search by a learned potential (OrbMol-v2) plus a model of solvation (31 atoms): 1,235 s on 32 vCPUs (AMD EPYC).", "convergence of saddles, with the descents to their ends, by B3LYP-D4 in C-PCM water, in PySCF, 5 runs (31 atoms): 770 to 1,571 s each on 16 vCPUs (AMD EPYC).", "relaxation of the lowest candidates by B3LYP-D4 in C-PCM water, in PySCF, 4 runs (31 atoms): 702 to 777 s each on 16 vCPUs (AMD EPYC).", "vibrations by B3LYP-D4 in C-PCM water, in PySCF, 7 runs (31 atoms): 912 to 1,410 s each on 32 vCPUs (AMD EPYC, Intel Xeon).", "def2-TZVPD single points in PySCF, in four functionals in SMD water, and in ωB97M-V also in C-PCM and a vacuum, 9 runs (31 atoms): 682 to 1,082 s each on 8 vCPUs (AMD EPYC, Intel Xeon).", "search by a learned potential (OrbMol-v2) plus a model of solvation, 3 runs (12 to 19 atoms): 123 to 333 s each on 16 vCPUs (AMD EPYC).", "relaxation of the lowest candidates by B3LYP-D4 in C-PCM water, in PySCF, 2 runs (16 to 19 atoms): 279 to 553 s each on 8 vCPUs (AMD EPYC).", "vibrations by B3LYP-D4 in C-PCM water, in PySCF, 2 runs (16 to 19 atoms): 167 to 465 s each on 16 vCPUs (AMD EPYC).", "relaxation of the lowest candidates by B3LYP-D4 in C-PCM water, in PySCF, 3 runs (2 to 12 atoms): 12 to 105 s each on 4 vCPUs (AMD EPYC).", "vibrations by B3LYP-D4 in C-PCM water, in PySCF, 3 runs (2 to 12 atoms): 7 to 189 s each on 4 vCPUs (AMD EPYC).", "search by a learned potential (OrbMol-v2) plus a model of solvation, 2 runs (2 to 5 atoms): 11 to 15 s each on 4 vCPUs (AMD EPYC).", "def2-TZVPD single points in PySCF, in four functionals in SMD water, and in ωB97M-V also in C-PCM and a vacuum, 5 runs (2 to 19 atoms): 11 to 429 s each on 4 vCPUs (AMD EPYC, Intel Xeon)."]}